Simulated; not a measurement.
{"formula": "Nb7B4C4", "space_group": "Immm", "property": "phonon spectrum", "method": {"name": "harmonic phonons by finite displacements in r²SCAN", "program": "The DFT code for the forces and phonopy 4.13 for the interpolation, with our own scripts for the force constants and sums", "known_error": "In our tests on crystals that r²SCAN makes metals without moments, the entropy at 298 K was typically 2% from the measured one and at worst 13% too low (13 crystals), the highest optical frequency at Γ, without any longitudinal shift, typically 4% and at worst 14% (14), and the zone's boundary wasn't tested."}, "notes": ["The force constants are from frozen waves at 18 distinct wavevectors, on a superlattice that is at least 12 Å across.", "The k-mesh stands for a supercell 38 Å across, and not the 48 or more that we aim at in a metal, to keep within our limits on one calculation's memory and time.", "The electrons are smeared by 0.15 eV, which weakens any anomaly that comes from the Fermi surface.", "The sums over the modes are given whether or not the crystal survives to each temperature, and leave out anharmonicity, thermal expansion and the electrons' part.", "The k-points can move a metal's low modes far: in our tests a denser mesh raised one by half in one metal, and made a large imaginary one real in another.", "An instability that the Fermi surface causes between the calculated wavevectors could be missed, as could a weak one to a uniform strain.", "The Debye temperature is that of a Debye spectrum with the same mean frequency, and can lie far from the usual one, which rests on the sound waves.", "The dispersion's lines are in the reciprocal axes of the conventional cell, and run from Γ up to the wave that doubles the primitive cell.", "Wavevectors q are in the reciprocal axes of the conventional cell."], "values": {"has_imaginary_modes": false, "highest_frequency_cm-1": 743, "optical_frequencies_at_gamma_cm-1": [90, 91, 105, 110, 147, 147, 180, 180, 182, 183, 210, 211, 211, 223, 235, 238, 249, 286, 454, 473, 511, 512, 515, 517, 522, 529, 541, 547, 549, 550, 555, 558, 569, 593, 603, 628, 628, 641, 658, 702, 729, 743], "frequencies_at_zone_boundary_cm-1": {"q = (0, 0, 1)": [49, 49, 50, 52, 78, 94, 136, 138, 150, 155, 170, 202, 204, 204, 206, 210, 222, 234, 237, 246, 286, 455, 473, 510, 511, 516, 516, 522, 529, 543, 545, 550, 553, 554, 556, 569, 596, 603, 621, 636, 637, 657, 702, 729, 743], "q = (0, 1/2, 1/2)": [108, 108, 142, 142, 166, 166, 178, 178, 200, 202, 215, 218, 218, 233, 238, 239, 245, 263, 265, 272, 280, 428, 440, 465, 491, 578, 578, 593, 593, 602, 602, 605, 606, 626, 626, 634, 636, 640, 642, 642, 683, 684, 712, 716, 735], "q = (1/2, 0, 1/2)": [135, 136, 141, 142, 168, 169, 178, 191, 200, 209, 209, 220, 220, 233, 240, 241, 248, 269, 273, 283, 291, 445, 459, 548, 556, 569, 578, 580, 581, 584, 596, 596, 613, 613, 636, 637, 649, 650, 662, 672, 675, 681, 685, 725, 730], "q = (1/2, 1/2, 0)": [186, 188, 204, 204, 216, 217, 225, 225, 232, 234, 236, 237, 238, 242, 243, 249, 250, 262, 267, 274, 280, 461, 506, 528, 528, 531, 570, 570, 578, 578, 588, 588, 605, 607, 609, 612, 613, 628, 642, 649, 677, 680, 694, 701, 735]}, "dispersion_cm-1": {"(ζ, 0, 0)": {"ζ = 0": [0, 0, 0, 90, 91, 105, 110, 147, 147, 180, 181, 182, 183, 210, 211, 211, 223, 235, 238, 249, 286, 454, 473, 511, 512, 515, 517, 522, 529, 541, 547, 549, 550, 555, 558, 569, 593, 603, 628, 628, 641, 658, 702, 729, 743], "ζ = 1/2": [135, 136, 141, 142, 168, 169, 178, 191, 200, 206, 214, 215, 222, 233, 240, 241, 248, 269, 273, 284, 291, 445, 459, 548, 555, 569, 578, 580, 580, 584, 596, 596, 613, 613, 636, 637, 649, 650, 662, 672, 675, 681, 686, 725, 730], "ζ = 1": [49, 49, 50, 52, 78, 94, 136, 138, 150, 155, 170, 202, 204, 204, 206, 210, 222, 234, 237, 246, 286, 455, 473, 510, 511, 516, 516, 522, 529, 543, 545, 550, 553, 554, 556, 569, 596, 603, 621, 636, 637, 657, 702, 729, 743]}, "(0, ζ, 0)": {"ζ = 0": [0, 0, 0, 90, 91, 105, 110, 147, 147, 180, 181, 182, 183, 210, 211, 211, 223, 235, 238, 249, 286, 454, 473, 511, 512, 515, 517, 522, 529, 541, 547, 549, 550, 555, 558, 569, 593, 603, 628, 628, 641, 658, 702, 729, 743], "ζ = 1/2": [108, 109, 142, 143, 166, 166, 177, 180, 199, 203, 215, 218, 219, 233, 238, 239, 245, 263, 265, 272, 280, 428, 440, 465, 491, 578, 579, 593, 593, 602, 602, 605, 606, 626, 627, 634, 636, 640, 641, 643, 683, 684, 712, 716, 735], "ζ = 1": [49, 49, 50, 52, 78, 94, 136, 138, 150, 155, 170, 202, 204, 204, 206, 210, 222, 234, 237, 246, 286, 455, 473, 510, 511, 516, 516, 522, 529, 543, 545, 550, 553, 554, 556, 569, 596, 603, 621, 636, 637, 657, 702, 729, 743]}, "(0, 0, ζ)": {"ζ = 0": [0, 0, 0, 90, 91, 105, 110, 147, 147, 180, 181, 182, 183, 210, 211, 211, 223, 235, 238, 249, 286, 454, 473, 511, 512, 515, 517, 522, 529, 541, 547, 549, 550, 555, 558, 569, 593, 603, 628, 628, 641, 658, 702, 729, 743], "ζ = 1/2": [25, 26, 44, 73, 75, 121, 121, 124, 164, 164, 167, 194, 195, 209, 210, 211, 222, 234, 237, 248, 286, 454, 473, 511, 512, 515, 517, 522, 529, 542, 546, 549, 552, 555, 557, 569, 594, 603, 623, 633, 640, 657, 702, 729, 743], "ζ = 1": [49, 49, 50, 52, 78, 94, 136, 138, 150, 155, 170, 202, 204, 204, 206, 210, 222, 234, 237, 246, 286, 455, 473, 510, 511, 516, 516, 522, 529, 543, 545, 550, 553, 554, 556, 569, 596, 603, 621, 636, 637, 657, 702, 729, 743]}}, "density_of_states": {"bin_width_cm-1": 40, "percent_of_modes": [0, 0, 2, 6, 10, 16, 11, 2, 0, 0, 0, 4, 2, 6, 16, 13, 6, 3, 4]}, "mean_frequency_cm-1": 416, "mean_frequency_by_element_cm-1": {"Nb": 218, "B": 590, "C": 591}, "debye_temperature_of_the_mean_frequency_K": 799, "widest_gap_cm-1": 137, "branch_groups": [{"branches": 21, "range_cm-1": [0, 291], "kinetic_energy_percent": {"Nb": 97}}, {"branches": 24, "range_cm-1": [428, 743], "kinetic_energy_percent": {"C": 49, "B": 49}}], "zero_point_energy_meV_per_atom": 77.5, "vibrational_free_energy_meV_per_atom": {"50 K": 77, "100 K": 77, "200 K": 70, "298 K": 57, "600 K": -16, "1000 K": -166}, "vibrational_entropy_J_per_K_mol_atoms": {"50 K": 0.4, "100 K": 2.9, "200 K": 9.5, "298 K": 15.6, "600 K": 29.9, "1000 K": 41.9}, "isochoric_heat_capacity_J_per_K_mol_atoms": {"50 K": 1.5, "100 K": 6.1, "200 K": 13.2, "298 K": 17.6, "600 K": 22.6, "1000 K": 24.0}, "isochoric_specific_heat_at_298_K_J_per_g_K": 0.356, "mean_on_site_force_constant_N_per_m": {"Nb": 292, "B": 229, "C": 251}, "rms_displacement_along_one_axis_at_298_K_Å": {"Nb": 0.049, "B": 0.061, "C": 0.058}, "rms_displacement_along_one_axis_at_0_K_Å": {"Nb": 0.03, "B": 0.053, "C": 0.05}, "rms_displacement_by_axis_at_298_K_Å": {"Nb": {"a": 0.048, "b": 0.049, "c": 0.048}, "B": {"a": 0.058, "b": 0.06, "c": 0.065}, "C": {"a": 0.058, "b": 0.058, "c": 0.057}}}, "structure": {"cell": {"a": 3.148, "b": 3.225, "c": 32.293}, "sites": [["Nb", "2a", 0, 0, 0], ["Nb", "4j", 0.5, 0, 0.0816], ["Nb", "4j", 0.5, 0, 0.2142], ["Nb", "4j", 0.5, 0, 0.3527], ["B", "4i", 0, 0, 0.4717], ["B", "4j", 0.5, 0, 0.4424], ["C", "4j", 0.5, 0, 0.1473], ["C", "4j", 0.5, 0, 0.2848]], "relaxed_in": "r²SCAN", "starting_structure": "a measured one from the Crystallography Open Database"}, "ground_state": {"method": "r²SCAN", "program": "dft", "energy_above_hull_meV_per_atom": 0, "magnetic_order": "none"}, "notes_on_the_results": {"notes": ["The zone's boundary is listed only where a wave doubles the cell. The softest mode there has 87% of its kinetic energy on Nb and 11% on B, and moves the atoms mostly along a."]}, "run_times": {"this_property": ["r²SCAN single point, 255 runs: from 14 s (15 atoms, 576 k-points) to 7.4 min (60 atoms, 144 k-points) on 16 vCPUs, summing to 7.6 h.", "phonopy, phonon spectrum and thermal properties from given force constants (15 atoms): 7 s on 4 vCPUs (Intel Xeon).", "phonopy, phonon density of states from given force constants (15 atoms): 4 s on 4 vCPUs (Intel Xeon).", "phonopy, phonon dispersion from given force constants (15 atoms): 2 s on 4 vCPUs (Intel Xeon).", "Together these used 122 vCPU-hours."]}}